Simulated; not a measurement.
{"formula": "Cs2AgSbCl6", "space_group": "Fm-3m", "property": "the gap in a hybrid made for molecules, with unscreened exchange at long range", "method": {"name": "a long-range corrected hybrid, starting from the crystal as relaxed in r²SCAN+rVV10", "program": "dft", "settings": {"hybrid": "LC-wPBE"}, "run_in": "LC-ωPBE", "as_run": ["The DFT code calculated the crystal as relaxed in r²SCAN+rVV10, with no atom moved, in LC-ωPBE, which has no exact exchange at short range and 100% at long range, on PBE."], "in_general": "CAM-B3LYP (Yanai et al., 2004) and LC-ωPBE (Vydrov and Scuseria, 2006) lack a crystal's screening. Spin–orbit coupling and zero-point motion are left out. Allowing for those, in our tests CAM-B3LYP's gaps were 1 to 3 eV too wide in semiconductors and main-group oxides, and LC-ωPBE's 4 to 5, reaching 5 and 7 with partly filled d shells. CAM-B3LYP was within about 1 eV in alkali halides and alkaline-earth fluorides. The DFT code gives the levels and the moments. Our own scripts find the band edges, taking levels between the k-mesh's points from a like hybrid of shorter range."}, "notes": ["The DFT code calculated the crystal as relaxed in r²SCAN+rVV10, with no atom moved, in LC-ωPBE, which has no exact exchange at short range and 100% at long range, on PBE."], "structure": {"cell": {"a": 10.616}, "sites": [["Cs", "8c", 0.25, 0.25, 0.25], ["Ag", "4a", 0, 0, 0], ["Sb", "4b", 0.5, 0.5, 0.5], ["Cl", "24e", 0.2512, 0, 0]], "relaxed_in": "r²SCAN+rVV10", "starting_structure": "a measured one from the Crystallography Open Database"}, "values": {"band_gap_by_LC-ωPBE_in_eV": 6.68}, "notes_on_the_results": {"notes": ["Band gap (LC-ωPBE): 6.68 eV, indirect, from X to L. The least direct gap is 7.86 eV, at a point near k = (0.78, 0.44, 0.22). r²SCAN+rVV10's own gap is 1.56 eV, and its least direct gap is 2.65 eV. Here k is in the reciprocal axes of the conventional cell."]}, "run_times": {"this_calculation": ["LC-ωPBE single point (10 atoms, 3×3×3 k-mesh): 19 s on 16 vCPUs (Intel Xeon).", "The DFT code, double-range-separated hybrid single point with band energies (10 atoms, 3×3×3 k-mesh, bands at 4 k-points): 60 s on 16 vCPUs (AMD EPYC).", "Together these used 21 vCPU-minutes."]}}